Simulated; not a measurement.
{"film": "amorphous In–Ga oxide (In:Ga = 3:1)", "defect": "one H in an oxygen vacancy", "method": "Plane-wave PAW DFT in VASP 6.6.1, with the potentials In_d, Ga_d_GW, Zn, O and H, at 450 eV, in a periodic amorphous cell of about 72 metal atoms, made self-consistent at the one k-point (¼, ¼, ¼). Each run begins with a rough one in PBEsol, which in a charged cell gives a BRMIX warning, as it starts from neutral atoms. Every run is a single point at a structure that r²SCAN relaxed in our DFT code, in a cell that a learned potential had quenched. A defect's structure is a minimum from a search about one site. It needn't be the lowest there, nor its charge the stable one. The cell has one defect for about 100 O, and a uniform background cancels any charge. Its O are matched to the perfect film's by the least movement, which also names any vacant site, and a distance from the defect is from the nearest of that site and its H. r²SCAN and LAK are meta-GGAs, and HSE06 is a screened hybrid. A quadrupole coupling, as NMR sees it, is C_Q = eQV_zz/h, where V_zz is the largest principal value in size of the electric field gradient at the nucleus, with the atoms at rest and no spin. η is that tensor's asymmetry, from 0 to 1, and near 1 the sign of C_Q means little. Q is 2.85783 for ²H, −25.58 for ¹⁷O, 772 for ¹¹⁵In, 107 for ⁷¹Ga and 122 for ⁶⁷Zn, in mb (Pyykkö, Mol. Phys. 116, 1328, 2018), the last good to 8%. The cores are frozen, so their polarisation is left out. The atoms described are any H, any hydroxyl's O, the nearest metal to any H on metal and, where electrons are trapped, the nearby metal or pair of metals whose spheres gain most s electrons in r²SCAN. Beside an H, those must also match the metals that hold the electrons in our DFT code. If that leaves no O or no metal, the most changed one is added, which is that within 4 Å whose 1s level the defect moves most, up or down. In, Ga and Zn count as bonded to O within 2.65, 2.35 and 2.5 Å, and to H within 2.45, 2.2 and 2.25, and H to O within 1.3.", "film's_making": "The film is modelled by 8 cubic, periodic and stoichiometric cells of 180 atoms, with no surface and no hydrogen of their own. A learned potential cooled each from a melt, at 10 K/ps from 1,900 to 700 K, at no pressure. r²SCAN relaxed the cells to zero pressure, though a cube keeps a shear stress of about 1 GPa, and aged them: it put a vacancy (neutral, and +2) or a proton at each O, or a hydride beside each metal atom, relaxed, undid that and relaxed again, and kept any form that was over 0.04 eV lower with no O–O or metal–metal bond. A wider search can still find lower ones. A sputtered or ALD film isn't made so, and its structure may differ.", "known_errors": "Against PySCF's r²SCAN with all electrons in 11 small molecules, the gradients at In, Ga and Zn were on average 10 to 12% too small with the usual potentials, and 2 to 4% with semicore ones, which free the next s and p shells. With either they were about 4% too small at O, and 3% too large at H. In four cells of amorphous InGaZnO₄, semicore potentials raised In's by 10%, Ga's by 9% and Zn's by 4%. No value here is corrected for that. In five defects' cells with the usual potentials, a cutoff of 600 eV or four k-points moved an element's in r²SCAN by under 1% on average. No larger cell was tried, and no second code has repeated a film.", "lab_check": "Against seven measured couplings of Zn, Ga and O in crystalline oxides and hydroxides, r²SCAN's median miss was 20%, which misses our bar of 15%, LAK's 20% and HSE06's 18%. r²SCAN's were 20 to 26% too small at three Ga, 43% at the one Zn, and up to 17% too large at three O. With semicore potentials, which we tried afterwards, its median miss was 18%. We found none at In or H, or in a film.", "series": "Quadrupole couplings: single H atoms in oxygen vacancies in amorphous In–Ga oxide (In:Ga = 3:1)", "cell": {"name": "cell 2, site 144", "atoms_with_no_defect": "In54 Ga18 O108", "side_Å": 13.36, "film's_density_g/cm³": 6.51}, "charge": "+1", "hydrogen_is": "H on metal", "metals_about_the_vacant_site_in_the_perfect_film": "In3Ga", "atoms_within_4_Å_of_the_defect_or_described_below,_by_their_numbers_in_this_cell,_xyz_in_Å": "the vacant site: 0.04 0.42 0.06; H 179: 0.00 0.00 0.00; In 8: 1.71 -0.72 0.49; In 33: -1.07 -1.63 -0.50; In 13: -0.78 2.64 0.85; O 139: 0.64 -2.47 0.85; O 112: -1.40 2.37 -1.10; O 89: 2.86 0.97 -0.28; O 98: -2.68 -0.32 -1.18; O 78: -2.19 -1.19 1.66; O 146: 1.04 3.21 -0.52; Ga 66: 2.15 2.13 -1.55; O 93: 0.43 2.43 2.49; O 159: 1.32 1.11 -2.78; O 133: 2.48 -1.45 -1.41; O 104: -0.48 -1.78 -2.63; O 109: 0.56 -0.53 3.24; Ga 62: -2.54 1.31 -2.02; O 111: -2.74 2.22 1.50; In 3: 1.44 -0.90 -3.29; O 150: 3.12 -0.41 2.11; Ga 65: 0.03 1.17 3.78; In 10: -0.97 -1.93 3.24", "about_this_form": ["The film doesn't go back once this defect is undone, so its changes include a lasting rearrangement."], "nuclei": [{"nucleus": "²H of atom 179", "is": "an H on metal", "neighbours_(and_how_many_O_each_metal_has)": "In at 1.92 Å (4 O), In at 2.02 Å (5 O); nearest O at 2.69 and 2.95 Å", "C_Q_MHz": {"r²SCAN": -0.031, "LAK": -0.032, "HSE06": -0.032}, "η": {"r²SCAN": 0.9, "LAK": 0.89, "HSE06": 0.89}}, {"nucleus": "¹⁷O of atom 109", "is": "the most changed O within 4 Å", "neighbours_(and_how_many_O_each_metal_has)": "Ga at 1.86 Å (4 O), In at 2.07 Å (5 O), In at 2.08 Å (5 O)", "from_the_defect_Å": 3.33, "in_the_perfect_film": "Ga at 1.90 Å (4 O), In at 2.13 Å (6 O), In at 2.13 Å (5 O), In at 2.49 Å (6 O)", "moved_from_there_Å": 0.2, "in_the_perfect_film_in_r²SCAN": {"C_Q_MHz": -2.38, "η": 0.97}, "C_Q_MHz": {"r²SCAN": 3.7, "LAK": 3.39, "HSE06": 3.92}, "η": {"r²SCAN": 0.53, "LAK": 0.58, "HSE06": 0.51}}, {"nucleus": "¹¹⁵In of atom 8", "is": "the nearest metal to an H on metal", "neighbours": "O at 2.08, 2.18, 2.18 and 2.19 Å; H at 1.92 Å; nearest metal In at 3.09 Å", "from_the_defect_Å": 1.92, "in_the_perfect_film": "O at 2.07, 2.19, 2.20, 2.21, 2.31 and 2.49 Å; nearest metal Ga at 2.93 Å", "moved_from_there_Å": 0.38, "in_the_perfect_film_in_r²SCAN": {"C_Q_MHz": -288, "η": 0.79}, "C_Q_MHz": {"r²SCAN": -223, "LAK": -219, "HSE06": -238}, "η": {"r²SCAN": 0.71, "LAK": 0.73, "HSE06": 0.7}}], "other_atoms_within_4_Å": {"columns": "the atom (and its neighbours), its distance from the defect in Å, C_Q in MHz in the perfect film in r²SCAN, the same here in r²SCAN, LAK and HSE06, and η here in r²SCAN", "rows": ["In 33 (5 O and 1 H, was 6 O) 2.02 -66 -125 -123 -131 0.93", "In 13 (5 O, was 6 O) 2.50 304 289 286 304 0.98", "O 139 (In3, was In4) 2.69 2.93 4.93 4.63 5.20 0.75", "O 112 (In2Ga) 2.69 5.04 5.71 5.27 5.96 0.80", "O 89 (In3Ga) 2.90 -2.29 -3.08 -2.95 -3.16 0.34", "O 98 (In2Ga) 2.95 4.60 5.00 4.62 5.26 0.54", "O 78 (In4) 3.00 -2.90 -2.88 -2.73 -2.99 0.43", "O 146 (In3Ga) 3.02 2.75 -2.92 -2.81 -2.98 0.71", "Ga 66 (4 O) 3.16 -18.9 -14.7 -14.7 -15.4 0.96", "O 93 (InGa2) 3.18 5.62 5.61 5.20 5.88 0.39", "O 159 (In2Ga) 3.19 4.65 5.08 4.66 5.34 0.83", "O 133 (In4) 3.20 -2.63 -2.53 -2.42 -2.66 0.45", "O 104 (In4, was In3) 3.21 -3.68 -2.96 -2.81 -3.08 0.68", "Ga 62 (4 O) 3.43 13.9 15.9 16.0 16.6 0.39", "O 111 (In3) 3.61 4.36 4.15 3.78 4.39 0.84", "In 3 (6 O, was 5 O) 3.70 -273 236 235 250 0.81", "O 150 (In4) 3.79 -2.34 -2.65 -2.61 -2.72 0.78", "Ga 65 (4 O) 3.79 -11.2 -9.5 -9.6 -10.0 0.30", "In 10 (5 O, was 6 O) 3.89 -73 -130 -128 -135 0.78"]}, "run_times": ["r²SCAN ground state, with core levels and field gradients, in VASP, 2 runs (180 atoms): 739 to 842 s each on 16 vCPUs (AMD EPYC).", "LAK ground state, with core levels and field gradients, in VASP (180 atoms): 985 s on 16 vCPUs (AMD EPYC).", "HSE06 ground state, with core levels and field gradients, in VASP (180 atoms): 2,875 s on 16 vCPUs (Intel Xeon)."]}